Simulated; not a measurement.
{"formula": "Sc4PS3", "space_group": "Cmmm", "property": "orbital make-up of the electronic states", "method": {"name": "r²SCAN, with Löwdin's projections of the states", "program": "our DFT code", "known_error": "In our tests on 61 crystals, our DFT code and VASP agreed within 0.05 eV on a centre and 1 point on a share nine times in ten, but another choice of orbitals often changes a share by 10 to 60% of itself, and typically moves a centre by 0.1 eV, or by 0.3 for an early metal's d and 0.7 for a metal's p."}, "notes": ["Our DFT code projects the states on free atoms' orbitals, made orthogonal by Löwdin's method, and our own script averages over energy, so counts and shares are approximate.", "A shell's centre is the mean energy of the middle 80% of its filled states, over all its element's atoms, and its marks are the means around their 10% and 90% points. Its count includes its share of the bonds, so a formally empty shell has one too.", "Energies are from the Fermi level, and states are counted down to −17 eV. A shell may have gaps between its marks, so its centre is a mean and needn't be a level. Weight in a distant band can pull a mark far out, and the centre too.", "Densities of states are of both spins, and are converged to about 5%, except beside narrow peaks and in dips. Those at the Fermi level are averaged over about 0.1 eV, so beside a steep edge they take in its tail.", "The rest of the states lies in shells that aren't named, such as most elements' outer s, or in no orbital, as between the atoms. Most metals' empty p shells aren't projected on, so their neighbours' counts and shares take in part of that weight.", "The d shell of Sc is wide enough to take in part of the neighbours' states, so its weight in the filled states and at the Fermi level can be too high."], "structure": {"cell": {"a": 7.433, "b": 10.484, "c": 3.699}, "sites": [["Sc", "4g", 0.2594, 0, 0], ["Sc", "4j", 0, 0.2558, 0.5], ["P", "2c", 0.5, 0, 0.5], ["S", "2d", 0, 0, 0.5], ["S", "4e", 0.25, 0.25, 0]], "relaxed_in": "r²SCAN", "starting_structure": "a calculated one from the Alexandria database"}, "values": {"filled_shells": {"Sc 3d": {"electrons_per_atom": 1.9, "centre_eV": -3.61, "lower_mark_eV": null, "upper_mark_eV": -0.3}, "P 3p": {"electrons_per_atom": 4.1, "centre_eV": -3.78, "lower_mark_eV": -5.7, "upper_mark_eV": -2.9}, "S 3p": {"electrons_per_atom": 4.8, "centre_eV": -5.46, "lower_mark_eV": -6.7, "upper_mark_eV": -4.2}}, "states_at_the_fermi_level_per_eV_per_atom": 0.45, "mean_states_per_eV_per_atom_in_ranges_from_the_fermi_level": {"−1.5 to 0 eV": 0.24, "−0.3 to 0 eV": 0.39, "0 to 0.3 eV": 0.46, "0 to 1.5 eV": 0.83}, "shares_at_the_fermi_level_percent": {"Sc 3d": 87, "S 3p": 5, "P 3p": 2, "the rest": 7}, "states_at_the_fermi_level_per_eV_per_atom_of_its_element": {"Sc 3d": 0.78, "P 3p": 0.055, "S 3p": 0.064}}, "ground_state": {"method": "r²SCAN", "program": "our DFT code", "energy_above_hull_meV_per_atom": 2, "magnetic_order": "none"}, "notes_on_the_results": {"notes": ["Part of Sc 3d lies far down, among the s bands, which pull its lower mark down to −9.4 eV, so that isn't given as a value.", "Within 1.5 eV of the Fermi level the density of states, per eV and atom and averaged over about 0.1 eV, is highest (1.37) at the upper end of that range. Within 1.5 eV of the Fermi level it is lowest (0.079) at the lower end of that range."]}, "run_times": {"this_property": ["Our DFT code, r²SCAN single point with density of states (8 atoms, 360 k-points, 2,178-point k-mesh for the density of states): 15 s on 16 vCPUs (AMD EPYC)."]}}